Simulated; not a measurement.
{"formula": "CrTa3S6", "space_group": "P6_322", "property": "relaxed structure and formation energy", "method": {"name": "r²SCAN", "program": "dft", "known_error": "On magnetic metals in our tests, it missed measured formation enthalpies by 0.08 eV per atom and volumes by 2% on average. Its competing phases and elements may have used any of our builds. Put on one zero, their energies agreed within 0.13 meV per atom in nine of ten, but about one magnetic run in fifty ended in another state."}, "notes": ["A learned potential took the relaxation's first steps, and DFT finished it. No distortion of lower symmetry was looked for, except any that an order of spins or orbitals brings, so the crystal may be unstable against one.", "The values with spin–orbit coupling rest on a further run, with no atom moved and the spins started along c. All the others leave it out.", "The hull is built from a list of measured and predicted phases of these elements, in the same method. Most of those were relaxed by a learned potential and then loosely by DFT, which in a few left the potential's cell as it was.", "In our tests the cohesive energies of 22 transition metals missed by 0.4 eV per atom on average, and a compound carries its elements' errors in proportion.", "The states at the Fermi level are averaged over about 0.1 eV.", "A label such as Ta1 counts that element's sites, in the structure's order.", "The formation energy is relative to antiferromagnetic bcc Cr, bcc Ta and orthorhombic S₈.", "Our list of phases has no other structure of this formula, so none was compared.", "The relaxed crystal is itself among the listed phases, one from the Materials Project.", "Without a U, r²SCAN can turn an insulating sulfide or selenide with moments into a metal, as r²SCAN did GaV₄S₈ in our tests, though most such metals had no gap in HSE06 either.", "r²SCAN can give a metal moments that are too large, or that the real one lacks, and can choose the wrong order."], "values": {"formation_energy_eV_per_atom": -1.262, "energy_above_hull_meV_per_atom": 0, "cohesive_energy_eV_per_atom": 5.77, "band_gap_eV": 0.0, "states_at_fermi_level_per_eV_per_atom": 0.17, "unenhanced_sommerfeld_coefficient_mJ_per_K2_per_mol_of_atoms": 0.39, "density_g_per_cm3": 7.44, "volume_Å3_per_atom": 17.57, "magnetic_order": "ferromagnetic", "kind_of_order_is_decided_in_this_method": true, "net_moment_μB_per_formula_unit": 3.04, "formation_energy_with_spin_orbit_eV_per_atom": -1.255, "band_gap_with_spin_orbit_eV": 0.0, "states_at_fermi_level_with_spin_orbit_per_eV_per_atom": 0.18, "dimensions_of_bonding": 3, "is_polar": false, "nearest_neighbours_Å": {"Cr–S": 2.43, "Ta–S": 2.46}, "neighbours": {"Cr": "6 S at 2.43 Å and 2 Ta at 3.10 Å [CrS₆ octahedron, angles 86 to 94°]", "Ta1": "6 S at 2.48 Å and 6 Ta at 3.32 Å [TaS₆ trigonal prism]", "Ta2": "6 S (3 at 2.46 and 3 at 2.50 Å), 1 Cr at 3.10 Å and 6 Ta at 3.32 Å [TaS₆ trigonal prism]", "S": "1 Cr at 2.43 Å and 3 Ta (1 at 2.46, 1 at 2.48 and 1 at 2.50 Å)"}, "lowest_mixture_of_other_formulas": [{"formula": "CrTa4S8", "space_group": "P6_3/mmc", "share_of_atoms": 0.975, "formation_energy_eV_per_atom": -1.265, "structure_is_by_analogy": true}, {"formula": "Cr", "share_of_atoms": 0.025}], "energy_above_that_mixture_meV_per_atom": -28}, "measured": ["Measured: band gap 0 eV (metallic, no gap).", "Measured: saturation moment per atom 0.282 μB (single crystal, 2 K, M(H) magnetometry).", "Measured: saturation moment per atom 0.273 μB (2 K, M(H) magnetometry)."], "structure": {"cell": {"a": 5.752, "c": 12.262}, "sites": [["Cr", "2c", "1/3", "2/3", 0.25], ["Ta", "2a", 0, 0, 0], ["Ta", "4f", "1/3", "2/3", 0.5032], ["S", "12i", 0.0017, 0.3334, 0.1282]], "relaxed_in": "r²SCAN", "before_relaxation": {"source": "a calculated one from the Materials Project", "space_group": "P6_322", "cell": {"a": 5.755, "c": 12.267}, "sites": [["Cr", "2c", "1/3", "2/3", 0.25], ["Ta", "2a", 0, 0, 0], ["Ta", "4f", "1/3", "2/3", 0.5031], ["S", "12i", 0.0015, 0.3333, 0.1282]]}}, "notes_on_the_results": {"notes": ["Through its 6 S, Cr shares faces with 2 Ta, and corners with 12 Ta. Through its 6 S, Ta1 shares edges with 6 Ta, and corners with 6 Cr. Through its 6 S, Ta2 shares a face with 1 Cr, edges with 6 Ta, and corners with 3 Cr.", "It has no gap, as the valence and conduction bands overlap, by at least 0.50 eV.", "With spin–orbit coupling it has no gap, as the valence and conduction bands, of both spins together, overlap by at least 0.44 eV. Without it there is none, as they overlap by at least 0.42 eV. The two overlaps come from different k-points, so a change in them needn't all be the coupling's."]}, "run_times": {"relaxation_and_ground_state": ["r²SCAN single point, 2 runs (20 atoms): 17 s (32 k-points, spin-polarised) and 23 s (196 k-points, light settings) on 4 vCPUs (AMD EPYC).", "r²SCAN single point, 9 runs (spin-polarised): from 13 s (20 atoms, 192 k-points, light settings) to 69 s (40 atoms, 96 k-points, light settings) on 16 vCPUs, summing to 5.5 min.", "r²SCAN relaxation, 2 runs (spin-polarised): 41 s (20 atoms, 196 k-points, 8 steps) and 67 s (40 atoms, 98 k-points, 4 steps) on 16 vCPUs (AMD EPYC).", "r²SCAN single point with band energies, 4 runs (20 atoms, 324 k-points, spin-polarised): from 28 s (bands at 14 k-points) to 63 s (bands at 201 k-points) on 16 vCPUs (AMD EPYC), summing to 2.8 min.", "r²SCAN single point with density of states (20 atoms, 75 k-points, 600-point k-mesh for the density of states, spin-polarised): 23 s on 16 vCPUs (AMD EPYC).", "r²SCAN+SOC single point with density of states (20 atoms, 75 k-points, 600-point k-mesh for the density of states): 68 s on 16 vCPUs (AMD EPYC).", "r²SCAN+SOC single point with band energies (20 atoms, 75 k-points, bands at 17 k-points): 35 s on 16 vCPUs (AMD EPYC).", "Together these used 3.3 vCPU-hours."]}}